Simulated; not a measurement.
{"defect": "Cu in place of Si", "passivant": "H", "place": "3.6 Å into the Si from interface 1, Si(001) under SiO₂", "stack": "SiO₂ on Si(001)", "series": ["H beside an impurity on one Si site of Si (at Si102) in a stack of SiO₂ on Si(001), by the impurity"], "model": "The clean cell has 258 atoms and is 12.2 × 12.2 Å in the plane. It repeats 18 Å of Si and 12 Å of amorphous SiO₂, with no vacuum. In the plane the Si has r²SCAN's lattice constant (a = 5.444 Å). The film is one small, fully bonded network of about 2.3 g/cm³, which stands in for the glass. The channel's atoms with one, two and three bonds to O number 2, 6 and 2 at interface 1, and 4, 5 and 2 at interface 2. The cell is one of 48 networks that were annealed by switching bonds under a model of springs, with six H atoms on chosen sorts of site. The learned potential PET-MAD relaxed the lowest, and r²SCAN chose among eight for a low energy, a clean gap, a small field in the channel and a usual density. The cell was aged until 47 anneals and pushes with PET-MAD proposed nothing that r²SCAN put 0.01 eV lower. r²SCAN then relaxed its atoms and its period. A real interface has many local structures, and this is only one.", "method": "Plane-wave PAW DFT in our DFT code, with waves that fade out about a cutoff of 510 eV and end at 561, the one k-point (¼, ¼, ¼) and 0.01 eV of Gaussian smearing. The meta-GGA r²SCAN and the screened hybrid HSE06 each relaxed all the atoms, at a fixed lattice. The learned potential PET-MAD, which knows no charge, relaxed 46 starts of the bare defect and 76 with the passivant, and proposed their forms. Rough neutral single points, and then the relaxed states' orbitals, suggested which charges could be stable with the Fermi level between about -0.3 and 1.4 eV on HSE06's scale below. No charge past ±4 was tried, nor past ±2 in a cell that differs from the clean one only by an O atom or an added H. r²SCAN relaxed the likeliest forms, and any that were built by rule, with the charge +3, +2, +1, 0, −1, −2 or −3 when bare and +2, +1, 0, −1 or −2 with the passivant. In each charge that the bare defect or the passivated one held, it also relaxed any new form among the lowest two that another learned potential found from those forms and 32 or more distortions. For the bare and the passivated defect that search had two rounds, whose starts and forms are counted together, repeats included. The second had more and other distortions, and handed up to twice as many forms to r²SCAN. HSE06 relaxed the lowest of them, and further starts. Each charge's lowest state was then solved again with a free spin and a search for lower electronic states. A charge counts only if it stays at the defect, and its periodic images are removed by this study's own solution of Komsa and Pasquarello's model for layered dielectrics. The single points are only of the charges that HSE06 holds. So small a cell can't show a shallow level. A layer's band edges are calculated apart, in the same functional on a k-mesh, and lined up by the potential at its inner atoms. They are the bulk material's, and lack a thin layer's confinement, though a monolayer's are those of the lone sheet. A crystal's have r²SCAN's shift from spin–orbit coupling, which nothing else has, and a glass's lie in the tails of its bands. No energy has vibrations or temperature.", "known_errors": "Against 10 measured activation energies of H₂'s reaction with dangling bonds and of the H's loss, with zero-point terms, HSE06 was 0.35 eV off on average (16% of their size). That missed our marks, but beat predicting no change between like cases. The others' mean misses were: HISS 0.36 eV (17%), r²SCAN 0.39 eV (18%). At the Si and Ge of a channel, its barriers counted from H₂ in the gas were on average 0.33 eV too low (21%), and its energies to free an H atom 0.48 eV too high (18%). Some of the measured barriers count from H₂ dissolved in the oxide, which could move that first error by 0.1 eV (6%) either way. Those are all in Si, SiGe, SiC or SiO₂, and no other material's, passivant's or step's energy was checked. r²SCAN's anharmonic X–H stretches were on average 2.6% from 12 measured ones, some of them on free surfaces. That failed our check, as it did no better between like cases than predicting no change. Against 10 measured levels of dangling bonds at Si and SiC under SiO₂, HSE06 was 0.58 eV off on average (28% of the gap). That failed our check, as it did no better between like cases than predicting no change. On Si its +1/0 levels were on average 0.31 eV too low (28%), and its 0/−1 levels 0.13 eV too high (12%). On SiC those of a C adatom over a second-layer C, which may not be the measured centre, were 2.01 eV too high (62%). Against 46 measured levels of main-group defects in bulk crystals, placed in the middle of such stacks' channels, HSE06 gave a value for 43, and was 0.13 eV off on average (7% of the gap). That missed our marks, but beat predicting no change between like cases. Against 24 measured levels of transition metals placed likewise, HSE06 was 0.18 eV off on average (13% of the gap). That passed our check. Against 9 measured levels in insulators, which are less surely assigned, HSE06 gave a value for 7, and was 0.54 eV off on average (8% of the insulator's calculated gap), mostly too low. That missed our marks, but beat predicting no change between like cases. Against 36 measured valence offsets at insulators, HSE06 was 0.73 eV off on average (36% of their size), mostly too low. That missed our marks, but beat predicting no change between like cases. HSE06's isotropic hyperfine couplings were a median of 22% from 9 measured ones. That missed our marks, but beat predicting no change between like cases. This stack's HSE06 barrier for holes from Si into amorphous SiO₂, as a mean over its interfaces, is 0.74 eV (17%) under the median of 4 laboratories' measurements. This stack's HSE06 barrier for electrons from the valence edge of Si into amorphous SiO₂, as a mean over its interfaces, is 0.49 eV (12%) under the median of 2 laboratories' measurements. A 4×4 k-mesh moved r²SCAN's formation energies of seven defects by up to 0.03 eV (about 1%) in a stack on Si that is 12 Å wide, and a Si vacancy's by 0.18 eV (about 5%) in one of 11 Å. The search for forms had one round unless the method says two, and it can miss a lower one, above all in a glass. After one round, a harder search put some charge over 0.1 eV lower in r²SCAN in 18 of 70 random defects, by 0.55 eV on average (19% of those formation energies) and up to 1.3. After two, a third round did so in 8 of 50 others, by 0.47 eV on average (23% of those formation energies) and up to 1.0. A state with fewer than two unpaired electrons had our DFT code's light search for lower electronic states, and its standard one lowered none of 180 such states. In 139 defects, VASP's r²SCAN levels on the same structures differed by 0.02 eV on average (0.8% of the first layer's HSE06 gap). In 73 cases drawn at random, a wider search from another seed found a passivated form over 0.1 eV lower in r²SCAN for 21, by up to 3.44 eV (74% of its binding energy). In 69 cases, VASP's r²SCAN binding energy on the same structures differed by 0.03 eV on average (0.5%).", "notes": ["The lone interstitial: In HSE06's charge +1 it brings the new bonds Si79–H259 and Si81–H259. In HSE06's charge −1 it brings the new bond Si79–H259.", "At a level outside the gap of Si, one of the two charges would in time give its carrier to those bands. It stays at the defect here, since this thin cell's gap is wider or its own atoms hold it.", "The interstitial H that some binding energies count from isn't at the named place in every charge. In HSE06 its charge −1 lies 8.9 Å into the Si."], "conventions": "Edges, levels and orbitals count from each functional's own valence edge of Si, where that layer comes nearest to the bare defect, though a lone interstitial inside that layer counts from the edge at its own place. A built-in field makes that edge vary with depth, which moves any energy that changes the charge. A binding energy is what it takes to remove the passivant, and a reaction energy is negative where passivation gives energy off. An energy at an edge or at mid-gap has the Fermi level there in Si, and each defect in its lowest held charge. Atoms keep their numbers in the clean stack, added ones follow those, and z runs across the layers. Each near atom is at its periodic image nearest the defect, so a bond may cross the cell's edge. An IAO charge is an atom's charge in our DFT code's intrinsic atomic orbitals.", "band_edges_eV": {"HSE06": {"Si": {"valence": 0.0, "conduction": 1.13}, "amorphous SiO₂": {"valence": -3.61, "conduction": 3.86}}, "HISS": {"Si": {"valence": 0.0, "conduction": 1.41}, "amorphous SiO₂": {"valence": -4.11, "conduction": 4.44}}, "TASK": {"Si": {"valence": 0.0, "conduction": 1.0}, "amorphous SiO₂": {"valence": -3.4, "conduction": 5.09}}, "r²SCAN": {"Si": {"valence": 0.0, "conduction": 0.76}, "amorphous SiO₂": {"valence": -3.02, "conduction": 3.34}}, "G₀W₀ from HSE06, in the bulk crystal, on HSE06's scale, with no like correction to the defect's levels": {"known_error": "G₀W₀'s edges aren't shown to be better than the hybrids'. It has no vertex terms or vibrations, its gap of Si is 1.41 eV, or 26% over the 1.12 measured at room temperature, and a start from r²SCAN made seven crystals' gaps 6 to 15% narrower.", "Si": {"valence": -0.55, "conduction": 0.86}}}, "binding_energy_eV": {"against a free H atom": {"with both in charge 0": {"HSE06": 2.87, "HISS": 2.98, "r²SCAN": 2.82}, "with both in charge −1": {"HSE06": 2.53, "HISS": 2.7, "r²SCAN": 2.5}, "with both in charge −2": {"HSE06": 2.56, "HISS": 2.66, "r²SCAN": 2.56}, "at the valence edge": {"HSE06": 2.87, "HISS": 2.96, "r²SCAN": 2.82}, "at mid-gap": {"HSE06": 2.61, "HISS": 2.78, "r²SCAN": 2.59}, "at the conduction edge": {"HSE06": 2.53, "HISS": 2.66, "r²SCAN": 2.5}}, "against interstitial H, as found at one place 7.1 Å into the Si": {"at the valence edge, where HSE06 gives that the charge +1": {"HSE06": 1.47, "r²SCAN": 1.54}, "at mid-gap, where HSE06 gives that the charge +1": {"HSE06": 1.77, "r²SCAN": 1.68}, "at the conduction edge, where HSE06 gives that the charge −1": {"HSE06": 1.59, "r²SCAN": 1.61}}}, "reaction_energy_at_mid-gap_eV": {"exchanging atoms with H₂ molecules": {"HSE06": -0.35, "HISS": -0.52, "r²SCAN": -0.25}}, "effect on the gap of Si": {"bare, it has a deep level in the gap; with the passivant, it has a deep level in the gap": ["HSE06", "HISS", "TASK", "r²SCAN"]}, "lowest_held_charges_as_the_Fermi_level_rises_through_that_gap": {"bare": {"HSE06": ["0", "−1"], "HISS": ["+1", "0", "−1", "−2"], "TASK": ["0", "−1"], "r²SCAN": ["0", "−1"]}, "passivated": {"HSE06": ["0", "−1"], "HISS": ["0", "−1", "−2"], "TASK": ["0", "−1"], "r²SCAN": ["0", "−1"]}}, "charge_transition_levels_eV": {"bare": {"+1/0": {"HSE06": -0.06, "HISS": 0.02, "TASK": -0.27, "r²SCAN": -0.16}, "0/−1": {"HSE06": 0.3, "HISS": 0.5, "TASK": 0.09, "r²SCAN": 0.14}, "−1/−2": {"HSE06": 1.17, "HISS": 1.36, "TASK": 1.08, "r²SCAN": 0.97}}, "passivated": {"0/−1": {"HSE06": 0.65, "HISS": 0.78, "TASK": 0.52, "r²SCAN": 0.47}, "−1/−2": {"HSE06": 1.15, "HISS": 1.4, "TASK": 1.02, "r²SCAN": 0.91}}}, "agreement_of_the_functionals": {"spread_of_the_binding_energy_at_mid-gap": "0.19 eV, or 7% of HSE06's binding energy", "all_give_the_reaction_with_the_elements_one_sign": true}, "bare_at_mid-gap_in_HSE06": [{"charge": "−1", "net_spin_moment_mu_B": 0, "atoms": [{"atom": "Cu259", "bonds_angstrom": {"Si111": 2.31, "Si91": 2.311, "Si94": 2.317, "Si114": 2.32}, "bond_angles_degrees": [93.7, 103.6, 105.7, 114.9, 115.9, 121.7], "iao_charge": 0.67}], "new_bonds_angstrom": {"Si91–Cu259": 2.31, "Si94–Cu259": 2.32, "Si111–Cu259": 2.31, "Si114–Cu259": 2.32}, "largest_move_of_a_host_atom_angstrom": {"within 5 Å": 0.24, "beyond": 0.28}, "localised_orbitals": [{"eV": 1.27, "spin": "both", "filling": 0.0, "share_on_the_near_atoms": 0.67, "largest_shares": {"Cu259": 0.16, "Si91": 0.12, "Si94": 0.11, "Si111": 0.04}}], "included_correction_for_periodic_images_eV": 0.07}], "passivated_in_HSE06": [{"charge": "0", "net_spin_moment_mu_B": 0, "atoms": [{"atom": "Cu259", "bonds_angstrom": {"H260": 1.682, "Si94": 2.313, "Si114": 2.314, "Si91": 2.341}, "bond_angles_degrees": [90.0, 95.6, 99.5, 110.7, 125.3, 137.7], "iao_charge": 0.66}, {"atom": "H260", "bonds_angstrom": {"Si111": 1.535, "Cu259": 1.682}, "bond_angles_degrees": [118.3], "iao_charge": -0.15}], "new_bonds_angstrom": {"Si91–Cu259": 2.34, "Si94–Cu259": 2.31, "Si111–H260": 1.53, "Si114–Cu259": 2.31, "Cu259–H260": 1.68}, "largest_move_of_a_host_atom_angstrom": {"within 5 Å": 0.34, "beyond": 0.3}, "localised_orbitals": [{"eV": 0.74, "spin": "both", "filling": 0.0, "share_on_the_near_atoms": 0.65, "largest_shares": {"Cu259": 0.15, "Si94": 0.14, "Si91": 0.12, "Si109": 0.04}}], "included_correction_for_periodic_images_eV": 0.0, "near_atoms_angstrom": {"Cu259": [0.56, -0.35, -0.52], "H260": [-0.56, 0.35, 0.52], "Si111": [-0.37, 1.83, 0.9], "Si91": [-1.14, -0.66, -2.11], "Si114": [1.4, -2.0, 0.86], "Si94": [2.16, 0.35, -2.04], "O189": [-0.84, -1.08, 2.8], "Si109": [-2.89, -1.29, -0.62], "Si121": [-0.47, -2.53, 2.15], "Si122": [1.59, 2.43, 2.03], "Si101": [-0.82, 3.44, -0.75], "Si130": [-2.3, 1.72, 2.23], "Si120": [-3.66, 0.56, 0.64], "Si105": [4.0, 1.0, -0.65], "Si81": [-0.65, -2.6, -3.33], "Si104": [1.85, -3.88, -0.46], "O197": [-2.13, 0.97, 3.66], "Si158": [-1.71, -0.54, 4.04], "Si85": [2.93, -1.45, -3.32]}}, {"charge": "−1", "net_spin_moment_mu_B": 1, "atoms": [{"atom": "Cu259", "bonds_angstrom": {"H260": 1.664, "Si94": 2.285, "Si114": 2.314, "Si91": 2.322}, "bond_angles_degrees": [90.3, 95.8, 100.7, 111.2, 121.3, 138.8], "iao_charge": 0.66}, {"atom": "H260", "bonds_angstrom": {"Si111": 1.539, "Cu259": 1.664}, "bond_angles_degrees": [115.8], "iao_charge": -0.14}], "new_bonds_angstrom": {"Si91–Cu259": 2.32, "Si94–Cu259": 2.28, "Si111–H260": 1.54, "Si114–Cu259": 2.31, "Cu259–H260": 1.66}, "largest_move_of_a_host_atom_angstrom": {"within 5 Å": 0.3, "beyond": 0.29}, "hirshfeld_spins": {"Cu259": 0.18, "Si94": 0.15, "Si91": 0.14, "Si109": 0.04}, "hyperfine_couplings_MHz": [{"atom": "Si94", "isotope": "Si-29", "isotropic": -158.0, "principal_values": [-199.9, -138.1, -136.0]}, {"atom": "Si91", "isotope": "Si-29", "isotropic": -134.0, "principal_values": [-173.8, -115.2, -113.1]}, {"atom": "Cu259", "isotope": "Cu-63", "isotropic": -46.4, "principal_values": [-139.7, -57.9, 58.5]}, {"atom": "Si98", "isotope": "Si-29", "isotropic": -40.0, "principal_values": [-50.4, -35.3, -34.3]}], "localised_orbitals": [{"eV": 0.58, "spin": "up", "filling": 1.0, "share_on_the_near_atoms": 0.61, "largest_shares": {"Cu259": 0.13, "Si94": 0.12, "Si91": 0.1, "Si109": 0.04}}, {"eV": 1.27, "spin": "down", "filling": 0.0, "share_on_the_near_atoms": 0.66, "largest_shares": {"Cu259": 0.16, "Si94": 0.13, "Si91": 0.12, "Si109": 0.04}}], "included_correction_for_periodic_images_eV": 0.06}, {"charge": "−2", "net_spin_moment_mu_B": 0, "atoms": [{"atom": "Cu259", "bonds_angstrom": {"H260": 1.603, "Si94": 2.253, "Si91": 2.3, "Si114": 2.315}, "bond_angles_degrees": [89.9, 92.2, 104.9, 109.4, 115.4, 144.2], "iao_charge": 0.68}, {"atom": "H260", "bonds_angstrom": {"Si111": 1.571, "Cu259": 1.603}, "bond_angles_degrees": [106.9], "iao_charge": -0.12}], "new_bonds_angstrom": {"Si91–Cu259": 2.3, "Si94–Cu259": 2.25, "Si111–H260": 1.57, "Si114–Cu259": 2.31, "Cu259–H260": 1.6}, "largest_move_of_a_host_atom_angstrom": {"within 5 Å": 0.23, "beyond": 0.26}, "localised_orbitals": [{"eV": 0.66, "spin": "both", "filling": 1.0, "share_on_the_near_atoms": 0.62, "largest_shares": {"Si114": 0.19, "Cu259": 0.16, "Si91": 0.09, "Si90": 0.04}}, {"eV": 1.06, "spin": "both", "filling": 1.0, "share_on_the_near_atoms": 0.65, "largest_shares": {"Cu259": 0.14, "Si91": 0.12, "Si94": 0.12, "Si109": 0.04}}], "included_correction_for_periodic_images_eV": 0.24}], "hydrogen's_vibrations_in_r²SCAN": {"charge": "0", "harmonic_modes_of_its_H_with_all_other_atoms_held_per_cm": [382, 1144, 1845], "their_zero_point_energy_eV": {"H": 0.209, "D": 0.148}}, "higher_forms_with_the_passivant": {"charge 0": {"r²SCAN": [{"eV_higher": 0.11, "net_spin_moment_mu_B": 0, "new_bonds_angstrom": {"Si91–Cu259": 2.29, "Si94–Cu259": 2.3, "Si111–Cu259": 2.25, "Si114–H260": 1.53, "Cu259–H260": 1.67}}, {"eV_higher": 1.1, "net_spin_moment_mu_B": 0, "new_bonds_angstrom": {"Si91–Cu259": 2.33, "Si94–Cu259": 2.34, "Si111–Cu259": 2.31, "Si114–Cu259": 2.32, "O189–H260": 1.01}}]}, "charge −1": {"r²SCAN": [{"eV_higher": 0.16, "net_spin_moment_mu_B": 1, "new_bonds_angstrom": {"Si91–Cu259": 2.26, "Si94–Cu259": 2.28, "Si111–Cu259": 2.26, "Si114–H260": 1.53, "Cu259–H260": 1.66}}, {"eV_higher": 1.21, "net_spin_moment_mu_B": 1, "new_bonds_angstrom": {"Si91–Cu259": 2.31, "Si94–Cu259": 2.32, "Si111–Cu259": 2.3, "Si114–Cu259": 2.3, "O189–H260": 1.02}}]}, "charge −2": {"r²SCAN": [{"eV_higher": 0.16, "net_spin_moment_mu_B": 0, "new_bonds_angstrom": {"Si91–Cu259": 2.27, "Si94–H260": 1.68, "Si111–Cu259": 2.32, "Si114–Cu259": 2.29, "Cu259–H260": 1.54}}, {"eV_higher": 0.21, "net_spin_moment_mu_B": 0, "new_bonds_angstrom": {"Si91–Cu259": 2.25, "Si94–Cu259": 2.3, "Si111–Cu259": 2.29, "Si114–H260": 1.65, "Cu259–H260": 1.55}}]}}, "charges_tried_and_not_held_with_the_passivant": {"r²SCAN": {"+2": "a hole lay in the stack's own filled states, wholly or in part", "+1": "a hole lay in the stack's own filled states, wholly or in part"}}, "run_times": ["r²SCAN relaxation in our DFT code, 24 runs (258 to 259 atoms): 63 to 439 s each on 16 vCPUs (AMD EPYC, Intel Xeon).", "search of the defect's forms with the learned potential PET-MAD, 7 runs (258 to 259 atoms): 231 to 678 s each on 16 vCPUs (AMD EPYC, Intel Xeon).", "r²SCAN single point with a search for lower states in our DFT code, 4 runs (258 to 259 atoms): 106 to 151 s each on 16 vCPUs (AMD EPYC).", "r²SCAN rough single points on the proposed forms in our DFT code, 16 runs (258 to 259 atoms): 17 to 199 s each on 16 vCPUs (AMD EPYC, AMD EPYC 9755, Intel Xeon, Intel Xeon 6975P-C, Intel Xeon Platinum 8488C).", "r²SCAN relaxation in our DFT code, 84 runs (258 to 259 atoms): 12 to 27 s each on one H100.", "relaxations with a learned potential, and not DFT, 25 runs (258 to 259 atoms): 4 to 20 s each on one shared H100.", "r²SCAN single point with a search for lower states in our DFT code, 8 runs (258 to 259 atoms): 14 to 19 s each on one H100.", "HSE06 relaxation in our DFT code, 10 runs (258 to 259 atoms): 16 to 28 s each on one H100.", "HSE06 single point with a search for lower states in our DFT code, 4 runs (258 to 259 atoms): 34 to 40 s each on one H200.", "HSE06 single point with a search for lower states in our DFT code, 7 runs (258 to 259 atoms): 37 to 46 s each on one H100.", "HISS single point with a search for lower states in our DFT code, 7 runs (258 to 259 atoms): 57 to 64 s each on one H100.", "HISS single point with a search for lower states in our DFT code (258 atoms): 60 s on one H200.", "TASK single point with a search for lower states in our DFT code, 7 runs (258 to 259 atoms): 14 to 18 s each on one H100.", "TASK single point with a search for lower states in our DFT code (258 atoms): 103 s on 16 vCPUs (AMD EPYC).", "r²SCAN displacements of hydrogen in our DFT code (259 atoms): 285 s on 16 vCPUs (Intel Xeon 6975P-C).", "r²SCAN relaxation in our DFT code, 2 runs (259 atoms): 13 to 16 s each on one H200.", "HSE06 relaxation in our DFT code, 4 runs (259 atoms): 19 to 38 s each on one H200."]}